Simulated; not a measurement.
{"formula": "Ba6Sr3Zn", "space_group": "P2_1/m", "property": "orbital make-up of the electronic states", "method": {"name": "r²SCAN, with Löwdin's projections of the states", "program": "our DFT code", "known_error": "In our tests on 61 crystals, our DFT code and VASP agreed within 0.05 eV on a centre and 1 point on a share nine times in ten, but another choice of orbitals often changes a share by 10 to 60% of itself, and typically moves a centre by 0.1 eV, or by 0.3 for an early metal's d and 0.7 for a metal's p."}, "notes": ["Our DFT code projects the states on free atoms' orbitals, made orthogonal by Löwdin's method, and our own script averages over energy, so counts and shares are approximate.", "A shell's centre is the mean energy of the middle 80% of its filled states, over all its element's atoms, and its marks are the means around their 10% and 90% points. Its count includes its share of the bonds, so a formally empty shell has one too.", "In our tests against measurement (in arXiv:1505.05245 and arXiv:2007.11150), r²SCAN put the d states of Zn and Cd 1.6 to 3.2 eV too high.", "Energies are from the Fermi level, and states are counted down to −17 eV. A shell may have gaps between its marks, so its centre is a mean and needn't be a level. Weight in a distant band can pull a mark far out, and the centre too.", "Densities of states are of both spins, and are converged to about 5%, except beside narrow peaks and in dips. Those at the Fermi level are averaged over about 0.1 eV, so beside a steep edge they take in its tail.", "The rest of the states lies in shells that aren't named, such as most elements' outer s, or in no orbital, as between the atoms. Most metals' empty p shells aren't projected on, so their neighbours' counts and shares take in part of that weight.", "The empty d shells of Ba and Sr are projected on for the shares, and not for the counts.", "The d shells of Ba and Sr are wide enough to take in part of the neighbours' states, so their weight at the Fermi level can be too high.", "These states are calculated without spin–orbit coupling, which would split Ba 5p.", "The remaining notes are on the crystal's structure and ground state.", "r²SCAN can give a metal moments that are too large, or that the real one lacks, and can choose the wrong order."], "caution": "The crystal's structure or ground state is in some doubt; see the notes after the results.", "values": {"filled_shells": {"Ba 5p": {"electrons_per_atom": 6.0, "centre_eV": -14.68, "lower_mark_eV": -14.9, "upper_mark_eV": -14.4}, "Zn 3d": {"electrons_per_atom": 10.0, "centre_eV": -7.13, "lower_mark_eV": -7.2, "upper_mark_eV": -7.1}}, "states_at_the_fermi_level_per_eV_per_atom": 0.79, "mean_states_per_eV_per_atom_in_ranges_from_the_fermi_level": {"−1.5 to 0 eV": 0.95, "−0.3 to 0 eV": 1.05, "0 to 0.3 eV": 0.97, "0 to 1.5 eV": 1.66}, "shares_at_the_fermi_level_percent": {"Ba 5d": 60, "Sr 4d": 21, "the rest": 19}, "states_at_the_fermi_level_per_eV_per_atom_of_its_element": {"Ba 5d": 0.79, "Sr 4d": 0.56, "Zn 3d": 0.004}}, "structure": {"cell": {"a": 15.656, "b": 4.388, "c": 17.454, "beta": 107.15}, "sites": [["Ba", "2e", 0.0991, 0.25, 0.3264], ["Ba", "2e", 0.2067, 0.25, 0.1103], ["Ba", "2e", 0.3551, 0.25, 0.7354], ["Ba", "2e", 0.6172, 0.25, 0.7027], ["Ba", "2e", 0.7591, 0.25, 0.1184], ["Ba", "2e", 0.8717, 0.25, 0.4163], ["Sr", "2e", 0.0216, 0.25, 0.8929], ["Sr", "2e", 0.3703, 0.25, 0.5043], ["Sr", "2e", 0.4508, 0.25, 0.0803], ["Zn", "2e", 0.1069, 0.25, 0.7336]], "relaxed_in": "r²SCAN", "starting_structure": "a calculated one from the Alexandria database"}, "ground_state": {"method": "r²SCAN", "program": "our DFT code", "energy_above_hull_meV_per_atom": 65, "magnetic_order": "antiferromagnetic"}, "notes_on_the_results": {"notes": ["Within 1.5 eV of the Fermi level the density of states, per eV and atom and averaged over about 0.1 eV, is highest (2.08) at +1.20 eV. Within 1.5 eV of the Fermi level it is lowest (0.56) at the lower end of that range.", "The remaining notes are on the crystal's structure and ground state.", "Started from a learned potential's guess instead, DFT relaxes the crystal into another form, with space group P2_1/m and 59.09 Å³ per atom, which is 23 meV per atom lower, and which the energy above the hull doesn't count."]}, "run_times": {"this_property": ["Our DFT code, r²SCAN single point with density of states, with its SCF unconverged, 2 runs (40 atoms, 72 k-points, 180-point k-mesh for the density of states, spin-polarised): 23 to 29 min each on 32 vCPUs (Intel Xeon).", "Our DFT code, r²SCAN single point with density of states, 2 runs (40 atoms, 72 k-points, 180-point k-mesh for the density of states, spin-polarised): 33 to 79 min each on 32 vCPUs.", "Together these used 88 vCPU-hours.", "Of these, the runs added for the analysis of the shells (methods run: r²SCAN) used 58 vCPU-hours.", "Of these, the runs added for the analysis of the Fermi level (methods run: r²SCAN) used 30 vCPU-hours.", "A calculation may also rest on runs that weren't added for it."]}}